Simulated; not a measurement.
{"formula": "Ca2FeNi3P4", "space_group": "P-4m2", "property": "relaxed structure and formation energy", "method": {"name": "r²SCAN", "program": "dft", "known_error": "On magnetic metals in our tests, it missed measured formation enthalpies by 0.08 eV per atom and volumes by 2% on average. Its competing phases and elements may have used any of our builds. Put on one zero, their energies agreed within 0.13 meV per atom in nine of ten, but about one magnetic run in fifty ended in another state."}, "notes": ["A learned potential took the relaxation's first steps, and DFT finished it. No distortion of lower symmetry was looked for, except any that an order of spins or orbitals brings, so the crystal may be unstable against one.", "The hull is built from a list of measured and predicted phases of these elements, in the same method. Most of those were relaxed by a learned potential and then loosely by DFT, which in a few left the potential's cell as it was.", "In our tests the cohesive energies of 22 transition metals missed by 0.4 eV per atom on average, and a compound carries its elements' errors in proportion.", "The states at the Fermi level are averaged over about 0.1 eV.", "A label such as Ni1 counts that element's sites, in the structure's order.", "Our list of phases has no other structure of this formula, so none was compared.", "r²SCAN puts the magnetic metals Cr, Fe and Co too low in energy beside many of their compounds, so one that has been made can seem unstable, most of all where that element is among its competing phases. In our tests, the formation energies of CoSb, Co₂P, Zr₂Co, HfCo₂, FeGe, FeSi and Cr₃Si lay about 0.1 to 0.2 eV per atom above measured ones, but those of Pt's alloys with Cr or Fe (CrPt₃, FePt, FePt₃ and Fe₃Pt) lay about as far below.", "r²SCAN can give a metal moments that are too large, or that the real one lacks, and can choose the wrong order."], "structure": {"cell": {"a": 3.95, "c": 9.335}, "sites": [["Ca", "2g", 0, 0.5, 0.2571], ["Fe", "1a", 0, 0, 0], ["Ni", "1b", 0.5, 0.5, 0], ["Ni", "2g", 0, 0.5, 0.6157], ["P", "1c", 0.5, 0.5, 0.5], ["P", "1d", 0, 0, 0.5], ["P", "2g", 0, 0.5, 0.8665]], "relaxed_in": "r²SCAN", "before_relaxation": {"source": "a calculated one from the Alexandria database", "space_group": "P-4m2", "cell": {"a": 3.965, "c": 9.3}, "sites": [["Ca", "2g", 0, 0.5, 0.2549], ["Fe", "1a", 0, 0, 0], ["Ni", "1b", 0.5, 0.5, 0], ["Ni", "2g", 0, 0.5, 0.6197], ["P", "1c", 0.5, 0.5, 0.5], ["P", "1d", 0, 0, 0.5], ["P", "2g", 0, 0.5, 0.8705]]}}, "values": {"formation_energy_eV_per_atom": -0.845, "energy_above_hull_meV_per_atom": 39, "cohesive_energy_eV_per_atom": 4.48, "band_gap_eV": 0.0, "states_at_fermi_level_per_eV_per_atom": 0.43, "unenhanced_sommerfeld_coefficient_mJ_per_K2_per_mol_of_atoms": 1.01, "density_g_per_cm3": 4.97, "volume_Å3_per_atom": 14.57, "magnetic_order": "antiferromagnetic", "kind_of_order_is_decided_in_this_method": true, "net_moment_μB_per_formula_unit": 0.0, "dimensions_of_bonding": 3, "is_polar": false, "nearest_neighbours_Å": {"Ni–P": 2.25, "Fe–P": 2.34, "Ca–P": 3.01}, "neighbours": {"Ca": "8 P (4 at 3.01 and 4 at 3.02 Å) and 6 Ni (4 at 3.04 and 2 at 3.11 Å) [1 more P at 3.65 Å]", "Fe": "4 P at 2.34 Å and 4 Ni at 2.79 Å [FeP₄ tetrahedron, angles 107 to 115°]", "Ni1": "4 P at 2.34 Å and 4 Fe at 2.79 Å [NiP₄ tetrahedron, angles 107 to 115°]", "Ni2": "5 P (4 at 2.25 and 1 at 2.34 Å) [distorted NiP₅ square pyramid]", "P1 and P2": "4 Ni at 2.25 Å and 4 Ca at 3.01 Å", "P3": "2 Fe at 2.34 Å, 3 Ni at 2.34 Å and 4 Ca at 3.02 Å"}, "shortest_distances_of_other_pairs_Å": {"Ca–Fe": 3.11, "Ni–Ni": 3.53, "Ca–Ca": 3.95, "Fe–Fe": 3.95}, "lowest_mixture_of_other_formulas": [{"formula": "CaNi2P2", "space_group": "I4/mmm", "share_of_atoms": 0.75, "formation_energy_eV_per_atom": -0.927, "structure_is_from": "the Materials Project"}, {"formula": "CaFe2P2", "space_group": "I4/mmm", "share_of_atoms": 0.25, "formation_energy_eV_per_atom": -0.757, "structure_is_from": "the Materials Project"}], "energy_above_that_mixture_meV_per_atom": 39}, "notes_on_the_results": {"notes": ["Through its 8 P, Ca shares faces with 4 Ca and 5 Ni, edges with 4 Ca, 2 Fe and 2 Ni, and corners with 4 Ca, 4 Fe and 8 Ni. Through its 4 P, Fe shares edges with 4 Ca and 4 Ni, and corners with 8 Ca, 4 Fe (Fe–P–Fe 115°) and 4 Ni. Through its 4 P, Ni1 shares edges with 4 Ca and 4 Fe, and corners with 8 Ca and 8 Ni (Ni–P–Ni 115 to 122°). Through its 5 P, Ni2 shares faces with 5 Ca, edges with 4 Ni, and corners with 4 Ca, 2 Fe and 6 Ni (Ni–P–Ni 122 to 123°).", "The formation energy is relative to fcc Ca, ferromagnetic bcc Fe, ferromagnetic fcc Ni and black P (measured enthalpies usually start from red P or else from white P, which lies higher)."]}, "run_times": {"relaxation_and_ground_state": ["The learned potential PET-OMat, first guess at the structure, which DFT may not use (10 atoms): 7 s on 4 vCPUs (Intel Xeon).", "r²SCAN single point, 5 runs (10 atoms): from 13 s (256 k-points, light settings) to 78 s (256 k-points, spin-polarised, light settings) on 4 vCPUs, summing to 3.7 min.", "r²SCAN single point, 8 runs (spin-polarised): from 14 s (20 atoms, 128 k-points, light settings) to 92 s (40 atoms, 200 k-points) on 16 vCPUs (AMD EPYC), summing to 4.3 min.", "r²SCAN relaxation, 3 runs (spin-polarised, 5 steps): from 18 s (10 atoms, 256 k-points) to 73 s (40 atoms, 81 k-points) on 16 vCPUs (AMD EPYC), summing to 2.0 min.", "r²SCAN single point with band energies (20 atoms, 400 k-points, bands at 87 k-points, spin-polarised): 67 s on 16 vCPUs (AMD EPYC).", "Together these used 2.2 vCPU-hours."]}}